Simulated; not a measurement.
{"material": "amorphous Si₆₃P₂₅Y₁₂ oxide", "nominal_atomic_percent": {"O": 67.37, "P": 8.16, "Si": 20.55, "Y": 3.92}, "how_its_cells_were_made": "The learned potential PET-MAD-S 1.6 cooled 6 melts of about 99 atoms (starting temperature 3800 to 4400 K) at 84 to 97 K/ps, with its pressure corrected to DFT's, to 45% of their starting temperature, and then to 300 K in a few ps. VASP, in r²SCAN+rVV10 without spin, then relaxed each glass's atoms and volume at 0 K. Springs kept the hot anions from pairing. So fast a quench leaves more disorder than a real glass has, and the composition may really crystallise or unmix.", "cell": "Number 6 of 6. One cell's values scatter about the glass's.", "atoms_in_the_cell": {"O": 66, "P": 8, "Si": 20, "Y": 4}, "structure": {"method": "A learned potential's quench, last relaxed in r²SCAN+rVV10 by our DFT code.", "cubic_cell_side_angstrom": 10.977, "positions_angstrom": {"O": [[7.59, 10.01, 7.74], [4.24, 1.83, 10.17], [7.7, 10.36, 5.15], [6.83, 8.04, 5.92], [2.37, 3.54, 8.87], [4.52, 7.18, 6.44], [6.16, 3.49, 2.93], [5.5, 6.64, 4.24], [1.06, 8.06, 5.45], [10.44, 5.22, 8.53], [9.81, 9.42, 1.03], [10.39, 5.66, 0.12], [7.08, 6.21, 9.58], [5.36, 10.13, 6.42], [3.71, 9.34, 4.77], [2.87, 2.86, 5.48], [2.77, 6.07, 4.05], [7.55, 1.36, 3.53], [2.46, 1.81, 1.09], [10.48, 10.11, 5.5], [0.06, 3.13, 10.27], [4.52, 10.48, 9.06], [8.61, 4.05, 9.9], [5.11, 3.59, 6.14], [3.88, 4.62, 10.57], [5.54, 1.22, 1.96], [7.37, 10.4, 0.99], [3.36, 0.56, 5.92], [6.65, 0.99, 9.26], [0.23, 8.97, 3.31], [6.36, 4.01, 8.5], [8.16, 8.48, 10.24], [3.76, 7.98, 2.62], [5.56, 9.83, 2.94], [9.58, 7.87, 4.86], [0.62, 0.14, 1.78], [10.42, 3.3, 6.8], [6.74, 7.23, 1.08], [1.45, 5.81, 1.81], [10.92, 6.08, 3.85], [3.46, 5.78, 8.38], [4.82, 10.09, 0.49], [3.05, 10.55, 2.52], [9.37, 1.55, 5.27], [8.44, 5.91, 3.8], [5.63, 8.36, 9.83], [3.05, 9.36, 7.15], [8.94, 10.89, 9.91], [8.84, 1.42, 7.82], [1.41, 10.3, 10.15], [6.48, 4.23, 0.31], [1.73, 5.64, 10.11], [1.2, 5.39, 6.51], [9.4, 10.82, 3.15], [3.25, 8.6, 10.21], [4.64, 5.52, 2.12], [5.2, 1.56, 4.67], [1.76, 1.54, 3.66], [1.24, 8.14, 8.74], [1.25, 3.94, 3.85], [9.63, 5.64, 6.0], [1.09, 7.93, 0.24], [7.76, 3.34, 6.37], [4.75, 1.65, 7.54], [6.59, 5.67, 6.33], [3.51, 3.25, 3.08]], "P": [[9.6, 6.32, 4.63], [5.8, 6.87, 5.78], [1.62, 8.83, 10.01], [4.57, 9.4, 10.13], [3.82, 10.11, 6.13], [2.93, 4.84, 9.42], [10.91, 8.85, 4.89], [2.42, 2.91, 4.02]], "Si": [[6.1, 1.98, 3.4], [4.33, 2.09, 5.99], [10.18, 4.44, 9.95], [8.01, 0.34, 8.65], [4.11, 6.51, 3.21], [6.92, 7.49, 10.51], [9.09, 2.42, 6.57], [2.02, 0.78, 2.22], [10.51, 10.07, 2.32], [7.1, 4.59, 9.84], [6.42, 4.1, 6.88], [8.6, 0.47, 4.37], [1.39, 5.51, 3.4], [10.78, 4.87, 6.99], [6.9, 9.64, 6.32], [3.99, 9.45, 3.19], [5.93, 10.66, 1.6], [0.9, 6.27, 0.35], [8.58, 9.8, 0.07], [5.05, 1.14, 9.01]], "Y": [[1.71, 1.81, 10.03], [2.36, 7.15, 7.04], [6.85, 5.43, 2.25], [4.54, 3.26, 1.06]]}}, "density": {"method": "The volume that VASP's r²SCAN+rVV10 gave after the learned potential's quench.", "known_error": "It was 4% from the measured density (root mean square) in 45 oxide glasses and dense films.", "g_per_cm3": 2.79}, "thermal_conductivity": {"method": "Calculated by the harmonic theory of Allen and Feldman, in r²SCAN+rVV10 without spin, by our plane-wave PAW DFT code. That relaxed the cell's atoms again at its volume, to 0.003 eV/Å, and found its force constants by perturbation theory, at 500 eV and Γ. They were interpolated to 4×4×4 wavevectors, with the long-ranged forces of the Born charges. A mode's diffusivity sums its couplings to the others by the heat flux, and we gave that sum's delta function a Gaussian's standard deviation of 1.5 meV, which is four spacings of the lower half of the modes. The modes have Bose–Einstein statistics, and the structure is frozen at every temperature. Anharmonicity, the long free paths of sound waves, any electrons' heat and a film's interfaces are left out.", "known_error": "It usually reads low, and it failed its check on films. For about 55 bulk oxide glasses at room temperature, it gave a median 0.8 of the measured value, and 0.65 to 1.1 for eight in ten. About a quarter of those were measured as diffusivities, which we multiplied by our own heat capacities. For 19 oxide and nitride films the median was 0.8 too, but that range was 0.5 to 1.6, and it predicted the changes between one laboratory's films no better than assuming none. In–Zn and In–Ga–Zn oxides read 0.45 to 0.75, and no oxide of Hf or Zr could be checked. Other temperatures are nearly unchecked, and the cold values can be much lower still, as Si₃N₄'s was at 100 K.", "at_300_k_w_per_m_k": 0.833, "along_x_y_and_z_at_300_k_w_per_m_k": [0.704, 0.961, 0.835], "by_temperature_w_per_m_k": {"100 K": 0.433, "150 K": 0.59, "200 K": 0.697, "250 K": 0.775, "300 K": 0.833, "400 K": 0.915, "500 K": 0.968, "600 K": 1.0}}, "dielectric_response": {"method": "Perturbation theory in r²SCAN+rVV10 by our DFT code, on a shifted 2×2×2 mesh, with the ions' part from the harmonic modes at Γ. One soft mode can dominate that part in a cell.", "known_error": "These weren't themselves checked against measurements. In 356 oxide cells both constants were a median 2% above those of a method in VASP, whose static constant erred by about 25% against measured oxides. That one was 1.6 to 1.8 times too high for five of nine films with much La or Zr, and only 0.4 to 0.6 of the four highest measured constants, those of Nb₂O₅, SrTa₂O₆, LaLuO₃ and a bismuth borate.", "electronic_dielectric_constant": 2.45, "static_dielectric_constant": 5.73, "mean_born_charges_e": {"O": -1.69, "P": 3.63, "Si": 3.38, "Y": 3.68}}, "run_times": ["r²SCAN+rVV10 relaxation, perturbation theory with a field and Allen–Feldman sums in our DFT code (98 atoms): 323 s on 16 vCPUs (AMD EPYC)."]}